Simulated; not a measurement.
{"formula": "La2PtSn3", "space_group": "Cm", "property": "Bader charges", "method": {"name": "r²SCAN, with Bader's analysis of the density", "program": "our DFT code", "known_error": "In our tests on over 100 crystals, our DFT code's and VASP's mean charges of an element differed by 0.01 e in the median, and by about 0.3 e at most, in perchlorates, where our DFT code's match a calculation with all the electrons."}, "notes": ["Sites are numbered by element in the order of the structure's list, and are given only where an element's atoms differ by 0.05 e or more.", "A Bader charge is not an oxidation state: in a salt it's usually smaller, and in an alloy it also counts how the atoms share the space.", "Our own script averages the atoms' charges, and gives any maximum of the density on a bond between two like atoms of a non-metal or metalloid to those atoms.", "Electrons between the atoms, as in an electride, count as an atom's unless the density has a maximum there.", "The values leave out spin–orbit coupling."], "structure": {"cell": {"a": 11.694, "b": 4.721, "c": 7.599, "beta": 130.41}, "sites": [["La", "2a", 0, 0, 0], ["La", "2a", 0.1257, 0, 0.6077], ["Pt", "2a", 0.3866, 0, 0.5759], ["Sn", "2a", 0.3912, 0, 0.2146], ["Sn", "2a", 0.6819, 0, 0.9478], ["Sn", "2a", 0.7465, 0, 0.4177]], "relaxed_in": "r²SCAN", "starting_structure": "a calculated one from the Alexandria database"}, "values": {"mean_charges_e": {"La": 1.39, "Pt": -1.51, "Sn": -0.43}, "charges_of_unlike_sites_e": {"Sn1": -0.55, "Sn2": -0.53, "Sn3": -0.2}, "mean_basin_volumes_Å3": {"La": 24.1, "Pt": 28.0, "Sn": 27.9}}, "ground_state": {"method": "r²SCAN", "program": "our DFT code", "energy_above_hull_meV_per_atom": 70, "magnetic_order": "none"}, "run_times": {"this_property": ["Our DFT code, r²SCAN single point with Bader charges (6 atoms, 576 k-points): 46 s on 4 vCPUs (AMD EPYC)."]}}